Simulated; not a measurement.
{"formula": "La3PtCu2In3", "space_group": "P-62m", "property": "relaxed structure and formation energy", "method": {"name": "r²SCAN", "program": "dft", "known_error": "On alloys and other crystals with few anions or none in our tests, it missed measured formation enthalpies by 0.05 eV per atom and volumes by 1.5% on average. Its competing phases and elements may have used any of our builds. Put on one zero, their energies agreed within 0.13 meV per atom in nine of ten, but about one magnetic run in fifty ended in another state."}, "notes": ["A learned potential took the relaxation's first steps, and DFT finished it. No distortion of lower symmetry was looked for, except any that an order of spins or orbitals brings, so the crystal may be unstable against one.", "The values with spin–orbit coupling rest on a further run, with no atom moved. All the others leave it out.", "The hull is built from a list of measured and predicted phases of these elements, in the same method. Most of those were relaxed by a learned potential and then loosely by DFT, which in a few left the potential's cell as it was.", "In our tests the cohesive energies of 22 transition metals missed by 0.4 eV per atom on average, and a compound carries its elements' errors in proportion.", "The states at the Fermi level are averaged over about 0.1 eV.", "The formation energy is relative to double hcp La, fcc Pt, fcc Cu and tetragonal In.", "Our list of phases has no other structure of this formula, so none was compared."], "values": {"formation_energy_eV_per_atom": -0.639, "energy_above_hull_meV_per_atom": 54, "cohesive_energy_eV_per_atom": 4.25, "band_gap_eV": 0.0, "states_at_fermi_level_per_eV_per_atom": 0.65, "unenhanced_sommerfeld_coefficient_mJ_per_K2_per_mol_of_atoms": 1.53, "density_g_per_cm3": 8.4, "volume_Å3_per_atom": 23.79, "magnetic_order": "none", "formation_energy_with_spin_orbit_eV_per_atom": -0.638, "band_gap_with_spin_orbit_eV": 0.0, "states_at_fermi_level_with_spin_orbit_per_eV_per_atom": 0.65, "dimensions_of_bonding": 3, "is_polar": false, "nearest_neighbours_Å": {"Pt–In": 2.85, "Cu–In": 2.91, "La–Pt": 3.12}, "neighbours": {"La": "1 Pt at 3.12 Å, 4 Cu at 3.14 Å, 6 In (2 at 3.37 and 4 at 3.47 Å) and 4 La at 3.95 Å", "Pt": "6 In at 2.85 Å and 3 La at 3.12 Å", "Cu": "3 In at 2.91 Å and 6 La at 3.14 Å", "In": "2 Pt at 2.85 Å, 2 Cu at 2.91 Å, 2 In at 3.23 Å and 6 La (2 at 3.37 and 4 at 3.47 Å)"}, "lowest_mixture_of_other_formulas": [{"formula": "La11Pt4In9", "space_group": "Cmmm", "share_of_atoms": 0.381, "formation_energy_eV_per_atom": -0.903, "structure_is_by_analogy": true}, {"formula": "LaCu5In", "space_group": "Pnnm", "share_of_atoms": 0.278, "formation_energy_eV_per_atom": -0.233, "structure_is_from": "the Materials Project"}, {"formula": "La3Pt2CuIn3", "space_group": "P-62m", "share_of_atoms": 0.214, "formation_energy_eV_per_atom": -0.921, "structure_is_from": "OQMD"}, {"formula": "La3In5", "space_group": "Cmcm", "share_of_atoms": 0.127, "formation_energy_eV_per_atom": -0.686, "structure_is_by_analogy": true}], "energy_above_that_mixture_meV_per_atom": 54}, "structure": {"cell": {"a": 7.568, "c": 4.316}, "sites": [["La", "3f", 0.4126, 0, 0], ["Pt", "1a", 0, 0, 0], ["Cu", "2d", "1/3", "2/3", 0.5], ["In", "3g", 0.754, 0, 0.5]], "relaxed_in": "r²SCAN", "before_relaxation": {"source": "a calculated one from the Open Quantum Materials Database", "space_group": "P-62m", "cell": {"a": 7.585, "c": 4.318}, "sites": [["La", "3f", 0.4125, 0, 0], ["Pt", "1a", 0, 0, 0], ["Cu", "2d", "1/3", "2/3", 0.5], ["In", "3g", 0.7517, 0, 0.5]]}}, "notes_on_the_results": {"notes": ["No lower state came from starting with parallel or opposed spins."]}, "run_times": {"relaxation_and_ground_state": ["The learned potential PET-MAD, first guess at the structure, which DFT may not use (9 atoms): 9 s on 4 vCPUs (AMD EPYC).", "r²SCAN single point, 10 runs: from 13 s (9 atoms, 200 k-points, light settings) to 78 s (18 atoms, 100 k-points, spin-polarised, light settings) on 4 vCPUs, summing to 5.3 min.", "r²SCAN single point, 3 runs (18 atoms, spin-polarised, light settings): from 46 s (100 k-points) to 63 s (144 k-points) on 16 vCPUs (AMD EPYC), summing to 2.7 min.", "r²SCAN relaxation (9 atoms, 225 k-points, 5 steps): 28 s on 4 vCPUs (AMD EPYC).", "r²SCAN single point with band energies (9 atoms, 243 k-points, bands at 116 k-points): 12 s on 16 vCPUs (AMD EPYC).", "r²SCAN single point with density of states (9 atoms, 112 k-points, 896-point k-mesh for the density of states): 29 s on 4 vCPUs (AMD EPYC).", "r²SCAN+SOC single point with density of states (9 atoms, 112 k-points, 896-point k-mesh for the density of states): 26 s on 16 vCPUs (AMD EPYC).", "Together these used 79 vCPU-minutes."]}}